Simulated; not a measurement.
{"formula": "VIr5", "space_group": "Cmmm", "property": "plasma frequency and Fermi velocity", "method": {"name": "r²SCAN", "program": "The DFT code and BoltzTraP2 26.3.1", "known_error": "In our tests on 28 metals, its plasma frequencies missed the measured ones by 13% in the median and were mostly too high, most of all in the magnets Fe and FeSn, at 1.7 and 2.6 times the measured."}, "notes": ["BoltzTraP2 interpolated the bands from 2621 irreducible k-points. The sums over the Fermi surface are at 300 K, without spin–orbit coupling. The plasma frequency is Drude's, unscreened. All electrons are taken to have one mean free path λ, which isn't calculated. Correlations that make electrons heavier are left out."], "structure": {"cell": {"a": 3.823, "b": 11.431, "c": 3.832}, "sites": [["V", "2a", 0, 0, 0], ["Ir", "2c", 0.5, 0, 0.5], ["Ir", "4i", 0, 0.3389, 0], ["Ir", "4j", 0, 0.1646, 0.5]], "relaxed_in": "r²SCAN", "starting_structure": "a calculated one from the Alexandria database"}, "values": {"plasma_frequency_eV": 5.82, "rms_fermi_velocity_1e5_m_per_s": 5.7, "resistivity_times_mean_free_path_1e-16_ohm_m2": 9.12, "lowest_plasma_frequency_eV": 4.44, "highest_plasma_frequency_eV": 6.68, "resistivity_times_mean_free_path_along_best_axis_1e-16_ohm_m2": 7.21, "resistivity_times_mean_free_path_along_worst_axis_1e-16_ohm_m2": 14.0}, "ground_state": {"method": "r²SCAN", "program": "dft", "energy_above_hull_meV_per_atom": 15, "magnetic_order": "none"}, "notes_on_the_results": {"notes": ["The plasma frequency is 6.68 eV along c, 6.10 along a and 4.44 along b, with a root mean square of 5.82.", "The resistivity times λ is 7.21 × 10⁻¹⁶ Ω m² along c, 8.44 along a and 14.0 along b, with a harmonic mean of 9.12."]}, "run_times": {"this_property": ["r²SCAN single point with band energies, 5 runs (6 atoms, 540 k-points): from 11 s (bands at 156 k-points) to 17 s (bands at 320 k-points) on 4 vCPUs (AMD EPYC), summing to 69 s.", "r²SCAN single point with band energies, 3 runs (6 atoms, 540 k-points): from 10 s (bands at 1,017 k-points) to 15 s (bands at 1,310 k-points) on 16 vCPUs (AMD EPYC), summing to 39 s.", "BoltzTraP2, band interpolation and Boltzmann transport, 4 runs (6 atoms): from 7 s (8 bands, 156 irreducible k-points) to 50 s (9 bands, 2,621 irreducible k-points) on 4 vCPUs (AMD EPYC), summing to 81 s.", "Together these used 20 vCPU-minutes."]}}